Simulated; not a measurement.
{"formula": "Ba2Y0.75Tm0.25RuO6", "space_group": "Fm-3m", "property": "random alloy", "of": {"alloy": "Ba2Y1-xTmxRuO6", "x": 0.25}, "method": {"name": "r²SCAN on a special quasirandom cell of 120 atoms, at 0 K and without the entropy of mixing; the gap is HSE06's without spin–orbit coupling, from that cell's highest filled level to its lowest empty one", "program": "Our DFT code, and icet 4.0 for the arrangement", "known_error": "In our one test on a magnet of a 4d or 5d metal HSE06's gap was about 2 eV wider than the measured one, and in 44 magnetic insulators of 3d metals it missed by 0.7 eV on average."}, "notes": ["The gap is that of one small arrangement, whose outermost levels may lie on a few atoms, so it can differ in a larger cell.", "In our tests two codes' mixing energies differed by up to 1.3 meV per atom, which here would be 0.07 eV in the interaction parameter.", "Holding 4f in the core leaves false steps in volume: in our tests on insulators it was about 2% too large with Pr or Nd and 1 to 2% too small with Dy to Tm, against about 0.5% too large with La, Y or Lu. So the end members' difference in size, and the mixing energy that comes from it, can be far off where that difference is small.", "All these orders and moments are of the electrons outside the 4f shells of Tm, which are held in the core. Real 4f moments add to or oppose them, and can outweigh them.", "Without a U, r²SCAN's gap in a compound with moments on an open d shell can be several times too narrow, or missing.", "r²SCAN can choose the wrong magnetic order for an end member, or give one to a crystal that really has none.", "Spin–orbit coupling is left out, though it is strong on Ru, and can change or remove the moments, and with them the order and any gap.", "The cell holds only 3 Tm atoms, so it is a rough stand-in for a random alloy.", "The distances are means over each shared site's 6 nearest atoms.", "Tm is calculated as trivalent, with its 4f electrons held in the core, so their moment and levels are left out. Its PAW file is pslibrary's, regenerated with an added f projector that was set by agreement with VASP."], "values": {"band_gap_eV": 2.19, "mixing_energy_meV_per_atom": 0.2, "interaction_parameter_eV_per_shared_site": 0.01, "formation_energy_eV_per_atom": -2.764, "net_spin_moment_without_4f_moments_μB_per_atom": 0.0, "mean_sizes_of_spin_moments_in_atomic_spheres_without_4f_moments_μB": {"Ru": 1.56, "O": 0.11}, "density_g_per_cm3": 6.66, "volume_Å3_per_atom": 14.47, "volume_above_vegards_law_percent": -0.1, "mean_nearest_neighbour_distances_Å": {"Y–O": 2.22, "Tm–O": 2.19}}, "structure": {"cell": {"a": 8.334}, "sites": [["Ba", "8c", 0.25, 0.25, 0.25], [{"Y": 0.75, "Tm": 0.25}, "4a", 0, 0, 0], ["Ru", "4b", 0.5, 0.5, 0.5], ["O", "24e", 0.2653, 0, 0]], "relaxed_in": "r²SCAN", "starting_structure": "one between the relaxed Ba2YRuO6 and Ba2TmRuO6, both begun in the structure of Ba2YRuO6, which is a measured one from the Crystallography Open Database"}, "ground_state": {"method": "r²SCAN", "program": "our DFT code", "energy_above_hull_meV_per_atom": 0}, "notes_on_the_results": {"notes": ["The cell's spins were started in the antiferromagnetic order that was found for Ba2YRuO6. No other start was tried, so a lower state may exist, and a real alloy's spins may be disordered. The mixing energy is taken from each end member's own lowest state, which for Ba2TmRuO6 is antiferromagnetic.", "The structure is the supercell's average, in Ba2YRuO6's symmetry, and the atoms lie up to 0.02 Å from its sites. A learned potential took the relaxation's first steps, and DFT finished it.", "The formation energy is relative to bcc Ba, hcp Tm (taken without spin, though weak 5d moments would lower that metal by about 25 meV per atom in r²SCAN with 4f frozen), hcp Y (ferromagnetic in r²SCAN, unlike the real metal; the moments lower that metal by about 40 meV per Y atom), hcp Ru and O₂ molecules.", "Holding 4f in the core leaves false steps in formation energy from one lanthanide to the next. In our tests against measurement, and relative to La₂O₃, the sesquioxides in plain r²SCAN are bound too weakly by 0.4 eV for each Pr, 0.25 for Nd and 0.1 for Sm, and too strongly by up to 0.1 for Tb to Er and 0.2 for Tm. Gd's and Lu's, with 4f in the valence, are 0.15 and 0.2 too weak on that scale. The steps are smaller in alloys. A frozen 4f shell overstates the lanthanides' contraction. In our r²SCAN tests against measured cells, insulators' volumes were typically 2% too large with Pr or Nd and 1 to 2% too small with Dy to Tm, against 0.5% too large with Y, La or Lu. Tm's empty 4f level may really lie below the conduction band, and narrow the gap."]}, "run_times": {"this_property": ["Our DFT code, r²SCAN single point, 9 runs: from 7 s (10 atoms, 5×5×5 k-mesh, light settings) to 15 s (20 atoms, 64 k-points, spin-polarised, light settings) on 4 vCPUs (AMD EPYC), summing to 94 s.", "Our DFT code, r²SCAN single point (20 atoms, 150 k-points, spin-polarised): 12 s on 16 vCPUs (AMD EPYC).", "Our DFT code, r²SCAN relaxation (10 atoms, 5×5×5 k-mesh, spin-polarised, 5 steps): 13 s on 4 vCPUs (AMD EPYC).", "Our DFT code, r²SCAN single point with band energies, 2 runs (20 atoms, 150 k-points, spin-polarised): 13 s (bands at 12 k-points) and 24 s (bands at 68 k-points) on 16 vCPUs (AMD EPYC).", "The learned potential PET-OMat, first guess at the structure, which DFT may not use (10 atoms): 9 s on 4 vCPUs (Intel Xeon).", "Our DFT code, r²SCAN single point, 9 runs: from 5 s (10 atoms, 5×5×5 k-mesh, light settings) to 17 s (20 atoms, 64 k-points, spin-polarised, light settings) on 4 vCPUs (AMD EPYC), summing to 1.8 min.", "Our DFT code, r²SCAN single point, 2 runs (spin-polarised): 13 s (20 atoms, 150 k-points) and 11 min (120 atoms, 40 k-points) on 16 vCPUs (AMD EPYC).", "Our DFT code, r²SCAN relaxation (10 atoms, 5×5×5 k-mesh, spin-polarised, 5 steps): 15 s on 4 vCPUs (AMD EPYC).", "Our DFT code, r²SCAN relaxation (120 atoms, 12 k-points, spin-polarised, 4 steps): 4.4 min on 16 vCPUs (AMD EPYC).", "Our DFT code, r²SCAN single point with band energies, 5 runs (spin-polarised): from 12 s (20 atoms, 150 k-points, bands at 12 k-points) to 34 min (120 atoms, 40 k-points, bands at 94 k-points) on 16 vCPUs (AMD EPYC), summing to 74 min.", "The learned potential PET-OMat, relaxations of the shaken end members, with the choice of their supercell (120 atoms): 49 s on 4 vCPUs (AMD EPYC).", "icet and the learned potential PET-OMat, search for a special quasirandom structure, and its relaxation to start DFT from (120 atoms): 24 s on 4 vCPUs (AMD EPYC).", "Our DFT code, HSE06 single point with band energies (120 atoms, 4 k-points, bands at 2 k-points, spin-polarised): 87 min on 32 vCPUs (Intel Xeon).", "Together these used 71 vCPU-hours.", "Its runs, timed or not, include those on its pure end members."]}}